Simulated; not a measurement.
{"formula": "Hf3Ir7Si4", "space_group": "C2/m", "property": "Mössbauer parameters", "of": {"nucleus": "193Ir"}, "method": {"name": "r²SCAN", "program": "dft", "known_error": "These runs use's own PAW data, which differ from the ground state's."}, "notes": ["Spin–orbit coupling is left out, which can move the gradients at and beside Hf and Ir. In our tests it moved some heavy elements' by next to nothing, and Bi's in Bi₂Se₃ by over half.", "The line was fitted to shifts from −2.26 to +0.26 mm/s, so one outside that range may be further off."], "structure": {"cell": {"a": 14.631, "b": 3.904, "c": 8.933, "beta": 123.55}, "sites": [["Hf", "2a", 0, 0, 0], ["Hf", "4i", 0.3281, 0, 0.3338], ["Ir", "2c", 0, 0, 0.5], ["Ir", "4i", 0.1645, 0, 0.4287], ["Ir", "4i", 0.3048, 0, 0.957], ["Ir", "4i", 0.4932, 0, 0.7222], ["Si", "4i", 0.1132, 0, 0.8346], ["Si", "4i", 0.3324, 0, 0.7273]], "relaxed_in": "r²SCAN", "starting_structure": "a guess, made by putting other elements into another crystal's structure, and relaxing or resizing it with learned potentials"}, "values": {"sites": {"Ir1": {"isomer_shift_mm_per_s": 0.27, "quadrupole_splitting_mm_per_s": -2.13, "Vzz_1e21_V_per_m2": -12.9, "asymmetry": 0.65, "Vzz_axis": "towards a neighbouring Si"}, "Ir2": {"isomer_shift_mm_per_s": 0.13, "quadrupole_splitting_mm_per_s": 0.59, "Vzz_1e21_V_per_m2": 3.48, "asymmetry": 0.78, "Vzz_axis": "at 82° to its shortest bond (to Si)"}, "Ir3": {"isomer_shift_mm_per_s": 0.16, "quadrupole_splitting_mm_per_s": -2.55, "Vzz_1e21_V_per_m2": -15.1, "asymmetry": 0.76, "Vzz_axis": "at 64° to its shortest bond (to Si)"}, "Ir4": {"isomer_shift_mm_per_s": 0.04, "quadrupole_splitting_mm_per_s": -2.27, "Vzz_1e21_V_per_m2": -14.5, "asymmetry": 0.29, "Vzz_axis": "at 62° to its shortest bond (to Si)"}}, "mean_isomer_shift_mm_per_s": 0.13}, "ground_state": {"method": "r²SCAN", "program": "dft", "energy_above_hull_meV_per_atom": 0, "magnetic_order": "none"}, "notes_on_the_results": {"notes": ["The parameters are for atoms at rest. Velocities are for the γ ray of 73 keV. The splitting has the sign of eQVzz, for the ground level's tabulated quadrupole moment Q of +751 mb (Stone, IAEA, INDC(NDS)-0833, 2021). A site's number counts its element's sites in the structure's order.", "By Löwdin's projections in the DFT code, Ir1's d orbitals hold 7.99 electrons, and dxy + dx²−y² − (dxz + dyz)/2 − dz² is −0.02, with z along the axis of Vzz; Ir3's d orbitals hold 8.11 electrons, and dxy + dx²−y² − (dxz + dyz)/2 − dz² is +0.05, with z along the axis of Vzz; Ir4's d orbitals hold 8.01 electrons, and dxy + dx²−y² − (dxz + dyz)/2 − dz² is −0.10, with z along the axis of Vzz. These counts move charge from anions to cations, so they compare only between sites with like neighbours, and to about 0.03 electron. A positive imbalance makes Vzz more positive, but uneven p orbitals, which aren't counted, often outweigh it.", "The isomer shift is against Ir metal, from the density at the nucleus by a straight line that is fitted to the measured shifts of 7 sites. So few sites make the known error itself unsure, and five of them are complex ions, which we calculated in salts of our own choice."]}, "run_times": {"this_property": ["r²SCAN single point with electric field gradients (14 atoms, 960 k-points): 42 s on 16 vCPUs (Intel Xeon).", "r²SCAN single point with electric field gradients on a coarser k-mesh as a check (14 atoms, 432 k-points): 1.9 min on 4 vCPUs (Intel Xeon).", "r²SCAN single point (14 atoms, 432 k-points): 30 s on 16 vCPUs (AMD EPYC).", "Together these used 27 vCPU-minutes."]}}